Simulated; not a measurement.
{"material": "amorphous SiO₂/largely crystalline HfO₂ with an oxide layer of 75% Li and 25% Y", "family": "dipole layers between amorphous silica and largely crystalline hafnia", "design": {"dopant": "Y", "codopant": "Li", "share": 75}, "added_cations_1e14_per_cm2": {"Li": 5.44, "Y": 1.81}, "method": "Learned potentials made this structure. NEP89 quenched the two films, and PET-MAD relaxed them, and then, with every mass set to 25 u, melted the middle of the stack at 5000 K, held it at 3200 K for 4.5 ps, cooled it to 1400 K in 9 ps and then to 100 K, and relaxed it. r²SCAN at 500 eV (PAW, Γ point, dipole correction) then relaxed it for up to 12 steps, towards 0.12 eV/Å. Atoms tagged 0 stayed where the potentials put them, and those tagged 2 moved as one body. The undoped stacks' and crystalline oxides' values were calculated beforehand in the DFT code, with the same PAW files. A threshold shift is the vacuum step of a blank, which is the same stack with a layer of HfO₂, less this stack's.", "check_against_measurements": "This method missed its check: for six elements, differences between mean shifts were 0.32 V off, where 0.25 was allowed and predicting no change gives 0.44. That supports a large change's direction, and not its size. The other quantities are unchecked. No measured shift was compared for Li. Measured with Y alone, in other stacks: −0.14 V for 0.1 nm of its oxide, and −0.22 V for 0.7 nm (Zheng et al., IEEE Transactions on Electron Devices, 2022).", "limits": "There is no silicon channel, gate metal or fixed charge, and the layer was put at the interface by hand. The potentials have no explicit long-range electrostatics. PET-MAD's energies favour large dipoles more than r²SCAN's do, so it probably exaggerates differences between layers. The slab's free faces can set its gap. The melt's height is fixed by an assumed volume for each oxide, which the added thickness mostly repeats.", "note": "This is one small glass. Its step scatters from glass to glass by 0.6 to 1.2 V, depending on the layer, so only the mean of many is a prediction. A state's shares are as the DFT code divides it among the atoms, and another division would give other shares.", "zero_of_the_shifts": "The blank only adds HfO₂ to HfO₂, which should shift nothing, yet its vacuum step lies 0.26 ± 0.05 V from that of the stack with no layer, for an unknown cause. So the zero of these shifts is unsure by about that much, and those from the blank were mostly more negative than the measured ones.", "threshold_shift_of_all_cells_V": {"mean": -0.751, "standard_error": 0.082, "cells": 127, "mean_from_the_stack_with_no_layer": -0.49}, "r2SCAN": {"vacuum_step_hafnia_less_silica_eV": -2.485, "slab_gap_eV": 2.387, "highest_filled_state_shares": {"Si": 0.05, "O": 0.93, "Hf": 0.0, "Li": 0.02, "Y": 0.0}, "lowest_empty_state_shares": {"Si": 0.0, "O": 0.39, "Hf": 0.61, "Li": 0.0, "Y": 0.0}, "threshold_shift_V": 0.652, "largest_force_left_eV_per_angstrom": 0.041, "dopants": {"Li": {"effective_coordination_number": 2.88, "oxygen_bond_angstrom": 1.95, "share_of_its_oxygens_on_Si": 0.6, "share_of_its_oxygens_on_Hf": 0.6}, "Y": {"effective_coordination_number": 5.14, "oxygen_bond_angstrom": 2.278, "share_of_its_oxygens_on_Si": 0.3, "share_of_its_oxygens_on_Hf": 0.8}}, "Si_O_Si_bridges": 41, "oxygens_on_one_Si": 14, "O_O_bonds": 0}, "structure_from_the_learned_potentials": {"cell_angstrom": [10.5, 10.5, 28.0], "elements": "Si O O O O Si O Si O O O O O O O O Si O O O O Si Si O Si Si Si Si O O O O O O O O O Si O O O Si Si O O O Si O Si Si Si Si O O Si O O O O O O O Si Si O O Si Si O Si O O Hf O O O Hf O O Hf O Hf Hf Hf O O O Hf Hf Hf O O O O O O O O O O O Hf O Hf Hf O O O Hf Hf O Hf O Hf O O O O O Hf Hf O O O O O Hf O O O O Hf Hf O Hf O O O O O O O Hf Hf Li Li O Y O Li Li O O O O Y Li Li", "tags": "11111001100110100000000001110111011111111100100110011011011010110000000121211111112121121212121212212222112111111121222221222111221221112222122211111111111111", "positions_angstrom": [[2.538, 9.676, 11.007], [5.341, 3.237, 10.037], [10.014, 9.456, 12.637], [2.525, 8.076, 10.857], [3.954, 10.334, 10.472], [8.188, 0.898, 6.874], [1.486, 5.811, 5.225], [6.667, 3.634, 13.111], [9.886, 6.408, 14.566], [5.612, 6.841, 7.222], [10.018, 4.666, 8.484], [8.156, 3.223, 10.053], [0.87, 4.313, 13.773], [2.063, 1.444, 7.845], [8.762, 9.067, 10.38], [3.98, 1.221, 5.896], [5.26, 0.381, 6.467], [0.76, 6.857, 7.54], [5.217, 0.581, 8.068], [10.128, 4.132, 5.978], [8.543, 2.496, 7.201], [6.962, 6.324, 8.02], [1.515, 7.2, 6.134], [6.756, 0.891, 6.062], [4.861, 9.972, 9.176], [2.258, 6.483, 11.144], [9.455, 2.346, 10.523], [1.035, 2.968, 12.78], [9.312, 0.175, 5.9], [3.564, 7.802, 16.742], [6.707, 4.584, 11.803], [3.554, 5.672, 11.529], [3.102, 7.544, 6.348], [1.756, 6.704, 15.035], [4.163, 5.63, 15.318], [0.414, 1.771, 13.794], [6.26, 9.427, 9.796], [4.511, 4.025, 15.339], [1.425, 10.364, 10.069], [10.355, 1.748, 9.278], [6.684, 5.472, 9.38], [6.745, 0.738, 13.315], [1.259, 4.335, 5.938], [4.125, 8.691, 8.483], [1.515, 5.803, 9.833], [7.865, 5.227, 7.155], [2.407, 1.551, 6.215], [7.37, 9.88, 12.519], [0.771, 5.912, 13.817], [0.943, 5.465, 8.362], [9.067, 4.085, 7.233], [7.721, 9.152, 9.154], [8.947, 1.029, 11.346], [0.387, 9.993, 7.764], [8.839, 9.964, 11.705], [2.494, 2.674, 12.27], [1.448, 0.438, 5.519], [10.399, 3.155, 11.585], [3.946, 7.921, 14.064], [7.754, 7.709, 8.453], [6.695, 2.124, 12.512], [8.077, 10.421, 8.219], [6.677, 4.024, 10.21], [3.394, 7.034, 15.253], [0.643, 8.482, 5.582], [5.111, 9.277, 6.143], [0.287, 9.986, 6.141], [4.492, 8.036, 7.026], [2.027, 2.975, 5.481], [0.948, 0.635, 8.765], [1.867, 4.512, 7.442], [7.844, 3.979, 14.16], [8.566, 9.709, 21.236], [6.045, 2.844, 18.856], [4.685, 9.702, 22.723], [6.497, 0.929, 17.214], [10.029, 1.216, 18.562], [8.581, 7.644, 16.844], [9.017, 1.466, 16.912], [0.79, 10.312, 13.886], [6.129, 9.158, 18.534], [4.582, 7.844, 18.592], [0.731, 0.948, 22.333], [5.781, 8.555, 13.713], [7.45, 0.96, 20.953], [8.654, 6.221, 19.22], [1.265, 0.785, 17.699], [5.982, 0.955, 22.347], [2.475, 9.811, 17.106], [3.323, 6.193, 21.242], [3.575, 9.645, 19.035], [1.876, 9.695, 22.761], [6.021, 6.418, 18.368], [4.685, 6.197, 22.724], [3.501, 6.25, 19.205], [1.877, 6.192, 22.761], [0.404, 5.994, 17.581], [7.13, 6.209, 22.775], [1.88, 2.694, 22.76], [10.054, 9.391, 15.384], [4.735, 4.453, 20.759], [0.733, 7.946, 22.338], [4.731, 0.95, 20.761], [0.732, 4.445, 22.337], [2.496, 2.592, 17.37], [5.283, 0.138, 13.602], [4.688, 2.705, 22.716], [7.76, 0.972, 14.543], [7.38, 2.748, 17.346], [7.737, 7.91, 18.622], [3.583, 2.531, 19.108], [5.077, 0.898, 18.622], [2.183, 9.815, 15.224], [9.777, 4.644, 18.446], [9.978, 0.96, 20.75], [3.214, 4.464, 17.56], [9.982, 7.954, 20.754], [4.735, 7.945, 20.764], [9.935, 9.709, 22.708], [5.982, 4.455, 22.349], [8.568, 6.209, 21.242], [6.581, 8.589, 15.42], [7.453, 7.957, 20.956], [7.131, 2.706, 22.769], [7.128, 9.706, 22.766], [8.798, 9.698, 18.972], [4.86, 4.548, 18.598], [3.78, 0.926, 17.125], [2.204, 0.945, 20.945], [9.936, 6.203, 22.715], [8.686, 2.756, 19.087], [8.566, 2.71, 21.238], [3.321, 9.696, 21.244], [0.63, 3.098, 18.213], [0.036, 7.62, 16.265], [1.056, 8.532, 17.716], [9.98, 4.457, 20.753], [2.208, 7.944, 20.952], [7.453, 4.462, 20.958], [2.204, 4.445, 20.947], [5.682, 3.934, 16.548], [9.938, 2.705, 22.71], [5.984, 7.952, 22.351], [3.321, 2.697, 21.239], [5.293, 5.879, 12.107], [2.208, 5.907, 17.867], [2.297, 10.175, 12.521], [7.725, 5.998, 15.059], [6.581, 6.78, 13.412], [9.076, 2.416, 14.379], [3.719, 3.715, 11.01], [8.46, 4.463, 16.96], [3.271, 3.018, 15.516], [1.142, 6.537, 12.399], [5.242, 3.794, 13.902], [8.008, 10.064, 16.156], [0.733, 7.866, 19.368], [3.629, 1.208, 12.857]]}, "structure_after_r2SCAN": {"cell_angstrom": [10.5, 10.5, 28.0], "elements": "Si O O O O Si O Si O O O O O O O O Si O O O O Si Si O Si Si Si Si O O O O O O O O O Si O O O Si Si O O O Si O Si Si Si Si O O Si O O O O O O O Si Si O O Si Si O Si O O Hf O O O Hf O O Hf O Hf Hf Hf O O O Hf Hf Hf O O O O O O O O O O O Hf O Hf Hf O O O Hf Hf O Hf O Hf O O O O O Hf Hf O O O O O Hf O O O O Hf Hf O Hf O O O O O O O Hf Hf Li Li O Y O Li Li O O O O Y Li Li", "tags": "11111001100110100000000001110111011111111100100110011011011010110000000121211111112121121212121212212222112111111121222221222111221221112222122211111111111111", "positions_angstrom": [[2.559, 9.698, 10.996], [5.391, 3.203, 10.041], [10.129, 9.465, 12.529], [2.557, 8.114, 10.801], [3.968, 10.373, 10.47], [8.188, 0.898, 6.874], [1.486, 5.811, 5.225], [6.81, 3.7, 13.03], [10.107, 6.544, 14.475], [5.612, 6.841, 7.222], [10.018, 4.666, 8.484], [8.193, 3.216, 9.975], [0.929, 4.308, 13.731], [2.063, 1.444, 7.845], [8.795, 9.06, 10.341], [3.98, 1.221, 5.896], [5.26, 0.381, 6.467], [0.76, 6.857, 7.54], [5.217, 0.581, 8.068], [10.128, 4.132, 5.978], [8.543, 2.496, 7.201], [6.962, 6.324, 8.02], [1.515, 7.2, 6.134], [6.756, 0.891, 6.062], [4.861, 9.972, 9.176], [2.375, 6.507, 11.06], [9.496, 2.377, 10.467], [1.093, 2.995, 12.696], [9.312, 0.175, 5.9], [3.738, 7.85, 16.608], [6.85, 4.624, 11.715], [3.727, 5.753, 11.363], [3.102, 7.544, 6.348], [1.991, 6.594, 14.971], [4.454, 5.736, 15.212], [0.511, 1.778, 13.71], [6.262, 9.422, 9.805], [4.686, 4.113, 15.204], [1.423, 10.399, 10.095], [10.376, 1.776, 9.227], [6.666, 5.469, 9.364], [6.846, 0.811, 13.245], [1.259, 4.335, 5.938], [4.125, 8.691, 8.483], [1.564, 5.805, 9.812], [7.865, 5.227, 7.155], [2.407, 1.551, 6.215], [7.488, 9.933, 12.482], [0.954, 5.911, 13.775], [0.943, 5.465, 8.362], [9.067, 4.085, 7.233], [7.722, 9.152, 9.142], [9.037, 1.047, 11.294], [0.387, 9.993, 7.764], [8.924, 9.988, 11.63], [2.544, 2.739, 12.145], [1.448, 0.438, 5.519], [10.425, 3.194, 11.538], [4.088, 7.98, 13.914], [7.754, 7.709, 8.453], [6.861, 2.187, 12.431], [8.077, 10.421, 8.219], [6.72, 4.004, 10.162], [3.582, 7.082, 15.114], [0.643, 8.482, 5.582], [5.111, 9.277, 6.143], [0.287, 9.986, 6.141], [4.492, 8.036, 7.026], [2.027, 2.975, 5.481], [0.948, 0.635, 8.765], [1.867, 4.512, 7.442], [7.956, 4.093, 14.098], [8.815, 9.793, 21.049], [6.256, 2.957, 18.725], [4.934, 9.786, 22.535], [6.619, 1.084, 17.054], [10.206, 1.275, 18.339], [8.834, 7.755, 16.694], [9.155, 1.55, 16.734], [0.817, 10.315, 13.805], [6.387, 9.214, 18.227], [4.835, 7.93, 18.401], [0.98, 1.031, 22.146], [5.924, 8.604, 13.538], [7.7, 1.044, 20.766], [8.887, 6.286, 19.046], [1.4, 0.893, 17.325], [6.231, 1.039, 22.16], [2.627, 9.857, 16.982], [3.572, 6.277, 21.055], [3.799, 9.73, 18.835], [2.125, 9.779, 22.574], [6.254, 6.485, 18.196], [4.934, 6.28, 22.537], [3.741, 6.352, 19.022], [2.126, 6.276, 22.574], [0.649, 6.195, 17.501], [7.379, 6.292, 22.588], [2.129, 2.778, 22.573], [9.989, 9.548, 15.249], [4.984, 4.536, 20.572], [0.982, 8.029, 22.151], [4.98, 1.034, 20.574], [0.981, 4.529, 22.15], [2.664, 2.679, 17.175], [5.384, 0.194, 13.494], [4.937, 2.788, 22.529], [7.82, 1.054, 14.495], [7.579, 2.867, 17.195], [7.995, 7.975, 18.441], [3.772, 2.567, 18.913], [5.213, 1.036, 18.426], [1.942, 9.284, 15.217], [10.03, 4.757, 18.232], [10.227, 1.043, 20.562], [3.414, 4.532, 17.438], [10.231, 8.038, 20.567], [4.984, 8.028, 20.577], [10.184, 9.792, 22.52], [6.231, 4.539, 22.162], [8.817, 6.292, 21.055], [6.73, 8.524, 15.252], [7.702, 8.04, 20.769], [7.38, 2.79, 22.582], [7.377, 9.79, 22.579], [9.001, 9.82, 18.797], [5.089, 4.656, 18.411], [3.92, 0.978, 16.894], [2.453, 1.029, 20.758], [10.186, 6.287, 22.528], [8.91, 2.831, 18.909], [8.815, 2.793, 21.051], [3.57, 9.78, 21.056], [0.828, 3.174, 18.024], [0.335, 7.887, 16.066], [1.167, 8.736, 17.703], [10.229, 4.541, 20.566], [2.458, 8.028, 20.765], [7.702, 4.546, 20.771], [2.454, 4.528, 20.76], [5.842, 3.976, 16.414], [10.188, 2.789, 22.522], [6.233, 8.036, 22.164], [3.57, 2.78, 21.052], [5.53, 6.007, 11.764], [2.48, 6.038, 17.611], [2.382, 10.197, 12.525], [7.928, 6.209, 14.868], [6.784, 6.895, 13.154], [9.182, 2.466, 14.356], [3.796, 3.798, 10.908], [8.683, 4.565, 16.795], [3.393, 3.162, 15.348], [1.328, 6.514, 12.356], [5.366, 3.812, 13.772], [8.018, 10.115, 16.101], [0.848, 7.653, 19.096], [3.745, 1.283, 12.536]]}, "run_times": ["melt and quench of 2 cells with the learned potential PET-MAD, 64 runs (158 atoms): 1,985 to 5,179 s each on 4 vCPUs (AMD EPYC, Intel Xeon).", "r²SCAN relaxation, 127 runs (158 atoms): 90 to 595 s each on 16 vCPUs (AMD EPYC, Intel Xeon).", "HSE06 single point, 4 runs (158 atoms): 403 to 1,016 s each on 16 vCPUs (AMD EPYC, Intel Xeon)."]}